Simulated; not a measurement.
{"formula": "Ca2RuP4", "space_group": "P2_1/c", "property": "relaxed structure and formation energy", "method": {"name": "r²SCAN", "program": "dft", "known_error": "On compounds other than oxides and halides in our tests, it missed measured formation enthalpies by 0.06 eV per atom and volumes by 1.6% on average. Its competing phases and elements may have used any of our builds. Put on one zero, their energies agreed within 0.13 meV per atom in nine of ten, but about one magnetic run in fifty ended in another state."}, "notes": ["A learned potential took the relaxation's first steps, and DFT finished it. No distortion of lower symmetry was looked for, except any that an order of spins or orbitals brings, so the crystal may be unstable against one.", "The hull is built from a list of measured and predicted phases of these elements, in the same method. Most of those were relaxed by a learned potential and then loosely by DFT, which in a few left the potential's cell as it was.", "In our tests the cohesive energies of 22 transition metals missed by 0.4 eV per atom on average, and a compound carries its elements' errors in proportion.", "A label such as P1 counts that element's sites, in the structure's order.", "The formation energy is relative to fcc Ca, hcp Ru and black P (measured enthalpies usually start from red P or else from white P, which lies higher).", "Our list of phases has no other structure of this formula, so none was compared."], "caution": "Some of these results are doubtful; see the notes after them.", "values": {"formation_energy_eV_per_atom": -0.963, "energy_above_hull_meV_per_atom": 67, "cohesive_energy_eV_per_atom": 4.39, "band_gap_eV": 0.34, "gap_is_direct": false, "least_direct_gap_eV": 0.54, "density_g_per_cm3": 3.75, "volume_Å3_per_atom": 19.32, "magnetic_order": "none", "dimensions_of_bonding": 3, "is_polar": false, "nearest_neighbours_Å": {"P–P": 2.21, "Ru–P": 2.34, "Ca–P": 2.92}, "neighbours": {"Ca": "7 P at 2.92 to 3.13 Å and 1 Ru at 2.99 Å [1 more P at 3.23 Å]", "Ru": "6 P (2 at 2.34, 2 at 2.36 and 2 at 2.54 Å) and 2 Ca at 2.99 Å", "P1": "2 P at 2.21 and 2.33 Å, 2 Ru at 2.34 and 2.36 Å and 2 Ca at 2.92 and 3.13 Å", "P2": "1 P at 2.21 Å, 1 Ru at 2.54 Å (P–P–Ru 59°) and 5 Ca at 2.93 to 3.02 Å"}, "shortest_distances_of_other_pairs_Å": {"Ca–Ca": 3.87}, "lowest_mixture_of_other_formulas": [{"formula": "CaP", "space_group": "P-62m", "share_of_atoms": 0.571, "formation_energy_eV_per_atom": -1.283, "structure_is_from": "the Materials Project"}, {"formula": "RuP2", "space_group": "Pnnm", "share_of_atoms": 0.429, "formation_energy_eV_per_atom": -0.69, "structure_is_from": "the Materials Project"}], "energy_above_that_mixture_meV_per_atom": 67}, "structure": {"cell": {"a": 7.577, "b": 5.975, "c": 5.977, "beta": 91.72}, "sites": [["Ca", "4e", 0.3266, 0.0057, 0.7306], ["Ru", "2a", 0, 0, 0], ["P", "4e", 0.0394, 0.634, 0.8693], ["P", "4e", 0.2868, 0.5049, 0.7314]], "relaxed_in": "r²SCAN", "before_relaxation": {"source": "a calculated one from the Alexandria database", "space_group": "P2_1/c", "cell": {"a": 7.598, "b": 5.996, "c": 5.998, "beta": 91.86}, "sites": [["Ca", "4e", 0.3274, 0.0049, 0.7305], ["Ru", "2a", 0, 0, 0], ["P", "4e", 0.0391, 0.6345, 0.8699], ["P", "4e", 0.2866, 0.5037, 0.7315]]}}, "notes_on_the_results": {"notes": ["With a gap as narrow as this crystal's, r²SCAN can put the wrong valley lowest, as it does in Ge.", "Through its 7 P, Ca shares edges with 9 Ca and 4 Ru, and corners with 4 Ca and 1 Ru. Through its 6 P, Ru shares edges with 8 Ca, and corners with 2 Ca and 4 Ru (Ru–P–Ru 128°).", "No moments survive from a start with parallel spins.", "The band gap is indirect, from the zone-boundary point k = (0.5, 0, 0) to a point near k = (0.29, 0, −0.25). The least direct gap lies at a point near k = (0.24, 0, −0.29). Here k is in the reciprocal axes of the conventional cell.", "In r²SCAN, a gap as narrow as this crystal's is often half the real one, or less."]}, "run_times": {"relaxation_and_ground_state": ["The learned potential PET-MAD, first guess at the structure, which DFT may not use (14 atoms): 15 s on 4 vCPUs (AMD EPYC).", "r²SCAN single point, 2 runs (14 atoms): 15 s (36 k-points, spin-polarised) and 21 s (150 k-points) on 4 vCPUs (AMD EPYC).", "r²SCAN single point (14 atoms, 192 k-points): 10 s on 16 vCPUs (AMD EPYC).", "r²SCAN relaxation (14 atoms, 72 k-points, 7 steps): 10 s on 16 vCPUs (AMD EPYC).", "r²SCAN single point with band energies, 2 runs (14 atoms, 96 k-points): 9 s (bands at 51 k-points) and 10 s (bands at 163 k-points) on 16 vCPUs (AMD EPYC).", "r²SCAN single point with band energies (14 atoms, 96 k-points, bands at 15 k-points): 14 s on 4 vCPUs (AMD EPYC).", "Together these used 15 vCPU-minutes."]}}